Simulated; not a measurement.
{"material": "TiOs on AlN(000-1)", "family": "contacts to nitride semiconductors", "design": {"semiconductor": "AlN", "face": "(000-1)", "contact": "TiOs"}, "name": "TiOs on AlN(000-1)", "semiconductor": "AlN", "semiconductor_face": "(000-1)", "contact": "TiOs", "contact_structure": "relaxed from COD 1537945", "contact_space_group": "Pm-3m", "spin": "none, so any magnetic order is left out", "terminating_element": null, "segregated_element": null, "method": "Periodic cells of alternating semiconductor and contact, each with two interfaces and its own orientation of the contact, which takes the strain. The learned potential PET-MAD chose each cell's endings and arrangement. Our DFT code then relaxed all but the semiconductor's middle in r²SCAN (PAW, 480 eV). A barrier joins r²SCAN's Fermi level to the bulk's HSE06 band edges through the electrostatic potential in that middle, with spin–orbit coupling in the valence edge. It is the named face's, and the interface energy is the mean of that face's and the opposite one's. The interface energy is against the bulk semiconductor and the strained contact, whose strain energy is the learned potential's, at the chemical potentials given, which are in the middle of any range that is left free, and against the pure element for any added atoms. That with no reservoir has each cell at the potentials that favour it least, of those that the two crystals allow. A relaxation has settled once its forces are under 0.12 eV/Å and the next step promises under 0.03 eV, or once they are under 0.35 eV/Å and two steps have gained under 0.03 eV.", "check_against_measurements": {"summary": "This method failed its comparison with measurements on such contacts. Against published electron barriers of 13 contacts on GaN and AlN, it was 1.16 eV off (root mean square), though studies of n-type and p-type layers differ by more than that among themselves. Within one study, the difference between two contacts was 1.00 eV off, which is worse than the 0.42 eV of predicting none. AlGaN₂, BN, most compounds and interface energies are unchecked. That comparison came before the search was made to favour stoichiometric faces, and a rerun of most of its cases was still worse than predicting none. The calculated gaps of GaN and AlN are 3.15 and 5.61 eV, against a measured 3.43 (Liu et al., MRS Proceedings) and 6.02 (Physical Review B 82, 075208, 2010). So these values are this method's, and aren't known to be a real contact's.", "properties": {}}, "notes": ["on this polar face the barrier is rough, as the potential's slope in the semiconductor's middle is followed in a straight line to the face", "every interface is clean and at 0 K; the search lets the outer 3 to 4 Å of each crystal mix, which for a reactive metal can take up most or all of the contact, as that may be only 11 Å thick", "the search is short and can miss the lowest arrangement, and the barriers have no image lowering or band bending", "the k-mesh is shifted to leave out the zone's centre, so states at a band's very edge aren't sampled; a negative barrier means that the Fermi level lies in the band, and its size is rough", "VASP supplied the band edges' small steps from the k-mesh to the true extrema, and the spin–orbit shift", "in choosing the cells, any more or less N than a stoichiometric face has was priced at whichever end of the semiconductor's range of chemical potentials favours it least", "the search could add or remove outer atoms, so the element that meets the contact needn't be the one that usually ends this face"], "electron_barrier_eV": 2.73, "hole_barrier_eV": 2.87, "hse06_band_gap_eV": 5.61, "interface_energy_J_per_m2": 3.31, "interface_energy_with_no_reservoir_J_per_m2": 3.85, "values_are": "means over the cells", "cells_without_a_result": 0, "barrier_standard_error_eV": 0.19, "barrier_standard_error_is": "from the 0.27 eV by which such a contact's cells usually scatter", "chemical_potentials_against_the_elements_eV": {"Al": -1.63, "N": -1.63, "Ti": -0.81, "Os": -0.81}, "cells": [{"contact_face": "(111)", "contact_strains_percent": [6.9, 6.9], "area_angstrom2": 75.2, "formula": "Al81N81Os27Ti33", "electron_barrier_eV": 2.64, "hole_barrier_eV": 2.96, "interface_energy_J_per_m2": 3.3, "rough_electron_barrier_at_the_opposite_face_eV": 1.34, "k_mesh": [4, 4, 1], "largest_force_eV_per_angstrom": 0.118, "relaxation_settled": true, "thickest_mixed_layer_angstrom": 0.0, "contact_atoms": 60, "contact_atoms_over_3.6_angstrom_from_the_semiconductors": 43, "structure_from_the_learned_potential": {"lattice_angstrom": [[9.318, 0.0, 0.0], [4.659, 8.069, 0.0], [3.918, 1.042, 36.116]], "species": ["Os", "Os", "Os", "Os", "Ti", "Ti", "Ti", "Ti", "Os", "Os", "Os", "Os", "Ti", "Ti", "Ti", "Ti", "Al", "Al", "Al", "Al", "Al", "Al", "Al", "Al", "N", "N", "N", "N", "N", "N", "N", "N", "N", "Al", "Al", "Al", "Al", "Al", "Al", "Al", "Al", "Al", "Al", "N", "N", "N", "N", "N", "N", "N", "N", "N", "Al", "Al", "Al", "Al", "Al", "Al", "Al", "Al", "Al", "N", "N", "N", "N", "N", "N", "N", "N", "N", "Al", "Al", "Al", "Al", "Al", "Al", "Al", "Al", "Al", "N", "N", "N", "N", "N", "N", "N", "N", "N", "Al", "Al", "Al", "Al", "Al", "Al", "Al", "Al", "Al", "N", "N", "N", "N", "N", "N", "N", "N", "N", "Al", "Al", "Al", "Al", "Al", "Al", "Al", "Al", "Al", "N", "N", "N", "N", "N", "N", "N", "N", "N", "Al", "Al", "Al", "Al", "Al", "Al", "Al", "Al", "Al", "N", "N", "N", "N", "N", "N", "N", "N", "N", "Al", "Al", "Al", "Al", "Al", "Al", "Al", "Al", "Al", "N", "N", "N", "N", "N", "N", "N", "N", "N", "Al", "Al", "Al", "Al", "Al", "Al", "Al", "Al", "Al", "N", "N", "N", "N", "N", "N", "N", "N", "N", "Ti", "Ti", "Ti", "Ti", "Ti", "Os", "Os", "Os", "Ti", "Ti", "Ti", "Ti", "Os", "Os", "Os", "Os", "Ti", "Ti", "Ti", "Ti", "Os", "Os", "Os", "Os", "Ti", "Ti", "Ti", "Ti", "Os", "Os", "Os", "Os", "Ti", "Ti", "Ti", "Ti", "Os", "Os", "Os", "Os", "Ti", "Ti", "Ti", "Ti"], "cartesian_positions_angstrom": [[5.417, 6.713, -14.634], [10.1, 6.715, -14.628], [3.103, 2.703, -14.637], [7.755, 2.688, -14.51], [12.419, 5.38, -13.688], [5.409, 1.335, -13.633], [7.756, 5.4, -13.63], [0.79, 1.333, -13.625], [7.76, 8.074, -12.987], [5.412, 4.046, -12.816], [12.417, 8.047, -12.804], [10.106, 4.048, -12.803], [5.376, 6.693, -12.284], [10.144, 6.693, -12.28], [3.103, 2.757, -12.285], [7.754, 2.69, -12.145], [12.424, 5.381, -10.629], [7.764, 8.07, -10.419], [6.279, 5.226, -10.278], [9.218, 0.133, -10.277], [6.318, 0.132, -10.275], [9.254, 5.223, -10.271], [4.827, 2.71, -10.278], [10.705, 2.71, -10.274], [4.698, 6.297, -9.873], [3.107, 3.543, -9.875], [10.835, 6.296, -9.87], [4.69, 0.912, -9.682], [7.766, 6.244, -9.68], [1.525, 0.913, -9.678], [7.768, 0.896, -9.43], [6.217, 3.585, -9.437], [9.319, 3.585, -9.429], [7.769, 2.688, -9.217], [4.67, 6.282, -7.87], [10.86, 6.282, -7.868], [3.106, 3.574, -7.87], [4.646, 0.888, -7.773], [7.765, 6.293, -7.772], [1.567, 0.888, -7.771], [6.108, 3.648, -7.542], [7.766, 0.773, -7.537], [9.426, 3.648, -7.537], [3.106, 5.379, -7.294], [7.766, 2.69, -7.219], [3.107, 0.0, -7.186], [4.604, 2.674, -7.157], [6.197, 5.435, -7.156], [4.702, 8.027, -7.154], [10.83, 8.028, -7.154], [1.611, 2.674, -7.154], [9.332, 5.436, -7.154], [0.029, -0.025, -5.246], [10.907, 2.677, -5.246], [12.424, 5.379, -5.315], [7.766, 8.069, -5.275], [4.626, 2.678, -5.248], [6.206, 5.415, -5.247], [10.843, 8.045, -5.246], [7.766, 2.689, -5.233], [9.325, 5.416, -5.246], [7.765, 0.889, -4.73], [9.323, 3.589, -4.73], [10.886, 6.267, -4.683], [1.56, 0.892, -4.681], [3.107, 3.602, -4.683], [4.644, 6.267, -4.683], [4.652, 0.893, -4.681], [6.207, 3.589, -4.73], [7.765, 6.283, -4.681], [7.765, 0.897, -2.781], [9.318, 3.586, -2.781], [10.871, 6.276, -2.781], [1.553, 0.897, -2.781], [3.106, 3.586, -2.781], [4.659, 6.276, -2.781], [4.659, 0.897, -2.781], [6.212, 3.586, -2.781], [7.765, 6.276, -2.781], [0.0, 0.0, -2.193], [10.871, 2.69, -2.193], [12.424, 5.38, -2.193], [7.765, 8.069, -2.193], [4.659, 2.69, -2.193], [6.212, 5.38, -2.193], [10.871, 8.069, -2.193], [7.765, 2.69, -2.193], [9.318, 5.38, -2.193], [0.0, 0.0, -0.294], [10.871, 2.69, -0.294], [12.424, 5.38, -0.294], [7.765, 8.069, -0.294], [4.659, 2.69, -0.294], [6.212, 5.38, -0.294], [10.871, 8.069, -0.294], [7.765, 2.69, -0.294], [9.318, 5.38, -0.294], [7.765, 0.897, 0.294], [9.318, 3.586, 0.294], [10.871, 6.276, 0.294], [1.553, 0.897, 0.294], [3.106, 3.586, 0.294], [4.659, 6.276, 0.294], [4.659, 0.897, 0.294], [6.212, 3.586, 0.294], [7.765, 6.276, 0.294], [7.765, 0.897, 2.193], [9.318, 3.586, 2.193], [10.871, 6.276, 2.193], [1.553, 0.897, 2.193], [3.106, 3.586, 2.193], [4.659, 6.276, 2.193], [4.659, 0.897, 2.193], [6.212, 3.586, 2.193], [7.765, 6.276, 2.193], [0.0, 0.0, 2.781], [10.871, 2.69, 2.781], [12.424, 5.38, 2.781], [7.765, 8.069, 2.781], [4.659, 2.69, 2.781], [6.212, 5.38, 2.781], [10.871, 8.069, 2.781], [7.765, 2.69, 2.781], [9.318, 5.38, 2.781], [0.001, 0.007, 4.674], [10.86, 2.689, 4.674], [12.414, 5.384, 4.669], [7.764, 8.068, 4.67], [4.66, 2.686, 4.671], [6.223, 5.384, 4.67], [10.873, 8.068, 4.67], [7.777, 2.689, 4.674], [9.318, 5.375, 4.673], [7.762, 0.898, 5.298], [9.317, 3.592, 5.328], [10.854, 6.279, 5.294], [1.557, 0.898, 5.297], [3.095, 3.584, 5.251], [4.66, 6.277, 5.25], [4.659, 0.884, 5.272], [6.224, 3.585, 5.255], [7.781, 6.28, 5.297], [4.66, 6.283, 7.114], [3.08, 3.58, 7.115], [6.239, 3.579, 7.121], [4.658, 0.866, 7.147], [10.826, 6.288, 7.182], [7.809, 6.289, 7.186], [7.762, 0.899, 7.191], [1.557, 0.899, 7.191], [9.317, 3.595, 7.243], [4.659, 2.682, 7.641], [12.405, 5.388, 7.683], [6.231, 5.388, 7.692], [4.66, 8.05, 7.771], [1.565, 2.692, 7.829], [6.21, 0.004, 7.829], [3.108, 0.006, 7.834], [7.755, 2.688, 7.84], [9.318, 5.376, 7.938], [4.66, 2.64, 9.45], [12.318, 5.408, 9.5], [6.316, 5.413, 9.511], [4.664, 8.028, 9.638], [1.593, 2.692, 9.735], [6.216, 0.04, 9.738], [3.1, 0.046, 9.748], [7.728, 2.684, 9.751], [9.323, 5.353, 9.951], [3.198, 3.639, 10.182], [6.118, 3.638, 10.185], [4.65, 6.176, 10.204], [4.662, 0.97, 10.266], [1.479, 0.88, 10.35], [7.838, 0.859, 10.362], [10.945, 6.317, 10.399], [7.699, 6.316, 10.405], [9.321, 3.457, 10.464], [4.658, 4.46, 11.287], [9.347, 1.797, 11.943], [12.169, 6.882, 12.055], [6.557, 6.839, 12.118], [4.674, 1.631, 12.214], [7.063, 1.001, 13.22], [2.31, 0.998, 13.232], [4.683, 5.3, 13.375], [6.951, 3.699, 13.894], [2.421, 3.699, 13.903], [9.35, 7.648, 13.972], [4.684, 7.867, 14.099], [9.346, 2.446, 14.68], [7.052, 6.402, 14.714], [11.642, 6.404, 14.718], [4.685, 2.401, 14.75], [2.389, 1.042, 15.621], [4.684, 5.079, 15.73], [6.983, 1.041, 15.609], [9.35, 5.029, 15.435], [9.346, 7.758, 16.45], [7.022, 3.73, 16.418], [4.689, 7.77, 16.521], [2.352, 3.731, 16.434], [9.346, 2.408, 17.266], [11.634, 6.406, 17.288], [4.683, 2.384, 17.307], [7.056, 6.407, 17.292], [2.362, 1.048, 18.178], [4.682, 5.067, 18.195], [7.012, 1.043, 18.161], [9.35, 5.066, 18.104], [7.023, 3.733, 18.973], [9.338, 7.763, 18.978], [2.348, 3.727, 18.996], [4.693, 7.765, 18.991], [9.353, 2.394, 19.87], [11.67, 6.406, 19.877], [4.68, 2.391, 19.89], [7.022, 6.414, 19.842], [4.678, 5.068, 20.726], [2.358, 1.052, 20.71], [9.352, 5.071, 20.697], [7.014, 1.041, 20.658]]}, "structure_relaxed_in_r2scan": {"lattice_angstrom": [[9.318, 0.0, 0.0], [4.659, 8.069, 0.0], [3.922, 1.047, 36.084]], "species": ["Os", "Os", "Os", "Os", "Ti", "Ti", "Ti", "Ti", "Os", "Os", "Os", "Os", "Ti", "Ti", "Ti", "Ti", "Al", "Al", "Al", "Al", "Al", "Al", "Al", "Al", "N", "N", "N", "N", "N", "N", "N", "N", "N", "Al", "Al", "Al", "Al", "Al", "Al", "Al", "Al", "Al", "Al", "N", "N", "N", "N", "N", "N", "N", "N", "N", "Al", "Al", "Al", "Al", "Al", "Al", "Al", "Al", "Al", "N", "N", "N", "N", "N", "N", "N", "N", "N", "Al", "Al", "Al", "Al", "Al", "Al", "Al", "Al", "Al", "N", "N", "N", "N", "N", "N", "N", "N", "N", "Al", "Al", "Al", "Al", "Al", "Al", "Al", "Al", "Al", "N", "N", "N", "N", "N", "N", "N", "N", "N", "Al", "Al", "Al", "Al", "Al", "Al", "Al", "Al", "Al", "N", "N", "N", "N", "N", "N", "N", "N", "N", "Al", "Al", "Al", "Al", "Al", "Al", "Al", "Al", "Al", "N", "N", "N", "N", "N", "N", "N", "N", "N", "Al", "Al", "Al", "Al", "Al", "Al", "Al", "Al", "Al", "N", "N", "N", "N", "N", "N", "N", "N", "N", "Al", "Al", "Al", "Al", "Al", "Al", "Al", "Al", "Al", "N", "N", "N", "N", "N", "N", "N", "N", "N", "Ti", "Ti", "Ti", "Ti", "Ti", "Os", "Os", "Os", "Ti", "Ti", "Ti", "Ti", "Os", "Os", "Os", "Os", "Ti", "Ti", "Ti", "Ti", "Os", "Os", "Os", "Os", "Ti", "Ti", "Ti", "Ti", "Os", "Os", "Os", "Os", "Ti", "Ti", "Ti", "Ti", "Os", "Os", "Os", "Os", "Ti", "Ti", "Ti", "Ti"], "cartesian_positions_angstrom": [[5.415, 6.72, -14.607], [10.085, 6.722, -14.592], [3.095, 2.699, -14.61], [7.747, 2.692, -14.478], [12.418, 5.384, -13.691], [5.391, 1.333, -13.613], [7.749, 5.423, -13.61], [0.804, 1.328, -13.606], [7.753, 8.076, -12.953], [5.406, 4.05, -12.775], [12.411, 8.054, -12.758], [10.101, 4.051, -12.756], [5.35, 6.682, -12.277], [10.157, 6.685, -12.267], [3.1, 2.784, -12.279], [7.75, 2.695, -12.151], [12.42, 5.381, -10.673], [7.762, 8.072, -10.436], [6.282, 5.222, -10.319], [9.214, 0.142, -10.316], [6.318, 0.14, -10.312], [9.248, 5.219, -10.31], [4.83, 2.707, -10.319], [10.696, 2.708, -10.316], [4.702, 6.301, -9.862], [3.106, 3.537, -9.862], [10.827, 6.301, -9.857], [4.7, 0.918, -9.678], [7.765, 6.231, -9.678], [1.512, 0.92, -9.676], [7.766, 0.902, -9.432], [6.219, 3.582, -9.442], [9.314, 3.583, -9.432], [7.767, 2.689, -9.246], [4.668, 6.282, -7.904], [10.861, 6.282, -7.9], [3.106, 3.576, -7.904], [4.65, 0.892, -7.8], [7.764, 6.286, -7.799], [1.561, 0.892, -7.798], [6.105, 3.648, -7.575], [7.765, 0.773, -7.568], [9.425, 3.648, -7.568], [3.106, 5.38, -7.286], [7.764, 2.691, -7.207], [3.106, 0.0, -7.188], [4.603, 2.679, -7.15], [6.193, 5.433, -7.15], [4.697, 8.025, -7.148], [10.833, 8.026, -7.148], [1.61, 2.679, -7.148], [9.335, 5.434, -7.148], [0.025, -0.023, -5.259], [10.903, 2.68, -5.259], [12.424, 5.379, -5.333], [7.765, 8.069, -5.293], [4.627, 2.68, -5.26], [6.204, 5.412, -5.26], [10.846, 8.046, -5.259], [7.764, 2.69, -5.253], [9.325, 5.413, -5.259], [7.765, 0.892, -4.709], [9.321, 3.588, -4.709], [10.886, 6.268, -4.674], [1.56, 0.893, -4.673], [3.106, 3.603, -4.674], [4.644, 6.268, -4.674], [4.652, 0.893, -4.673], [6.208, 3.589, -4.709], [7.764, 6.284, -4.673], [7.765, 0.897, -2.781], [9.318, 3.586, -2.781], [10.871, 6.276, -2.781], [1.553, 0.897, -2.781], [3.106, 3.586, -2.781], [4.659, 6.276, -2.781], [4.659, 0.897, -2.781], [6.212, 3.586, -2.781], [7.765, 6.276, -2.781], [0.0, 0.0, -2.193], [10.871, 2.69, -2.193], [12.424, 5.38, -2.193], [7.765, 8.069, -2.193], [4.659, 2.69, -2.193], [6.212, 5.38, -2.193], [10.871, 8.069, -2.193], [7.765, 2.69, -2.193], [9.318, 5.38, -2.193], [0.0, 0.0, -0.294], [10.871, 2.69, -0.294], [12.424, 5.38, -0.294], [7.765, 8.069, -0.294], [4.659, 2.69, -0.294], [6.212, 5.38, -0.294], [10.871, 8.069, -0.294], [7.765, 2.69, -0.294], [9.318, 5.38, -0.294], [7.765, 0.897, 0.294], [9.318, 3.586, 0.294], [10.871, 6.276, 0.294], [1.553, 0.897, 0.294], [3.106, 3.586, 0.294], [4.659, 6.276, 0.294], [4.659, 0.897, 0.294], [6.212, 3.586, 0.294], [7.765, 6.276, 0.294], [7.765, 0.897, 2.193], [9.318, 3.586, 2.193], [10.871, 6.276, 2.193], [1.553, 0.897, 2.193], [3.106, 3.586, 2.193], [4.659, 6.276, 2.193], [4.659, 0.897, 2.193], [6.212, 3.586, 2.193], [7.765, 6.276, 2.193], [0.0, 0.0, 2.781], [10.871, 2.69, 2.781], [12.424, 5.38, 2.781], [7.765, 8.069, 2.781], [4.659, 2.69, 2.781], [6.212, 5.38, 2.781], [10.871, 8.069, 2.781], [7.765, 2.69, 2.781], [9.318, 5.38, 2.781], [0.0, 0.007, 4.689], [10.86, 2.687, 4.69], [12.415, 5.382, 4.684], [7.762, 8.068, 4.684], [4.659, 2.687, 4.686], [6.221, 5.382, 4.684], [10.873, 8.067, 4.684], [7.776, 2.688, 4.689], [9.318, 5.375, 4.685], [7.763, 0.897, 5.284], [9.318, 3.592, 5.304], [10.857, 6.277, 5.275], [1.555, 0.896, 5.284], [3.096, 3.585, 5.24], [4.66, 6.278, 5.241], [4.659, 0.885, 5.252], [6.223, 3.585, 5.242], [7.779, 6.278, 5.276], [4.659, 6.283, 7.127], [3.081, 3.58, 7.13], [6.239, 3.581, 7.132], [4.659, 0.862, 7.146], [10.827, 6.286, 7.187], [7.809, 6.286, 7.188], [7.763, 0.897, 7.204], [1.555, 0.897, 7.205], [9.317, 3.596, 7.242], [4.66, 2.679, 7.614], [12.407, 5.389, 7.667], [6.229, 5.39, 7.671], [4.659, 8.048, 7.75], [1.561, 2.692, 7.791], [6.207, 0.002, 7.79], [3.111, 0.002, 7.792], [7.758, 2.691, 7.797], [9.318, 5.376, 7.887], [4.661, 2.632, 9.442], [12.33, 5.404, 9.511], [6.306, 5.407, 9.516], [4.66, 8.037, 9.656], [1.586, 2.684, 9.732], [6.22, 0.03, 9.731], [3.099, 0.033, 9.734], [7.736, 2.682, 9.741], [9.321, 5.35, 9.952], [3.192, 3.63, 10.125], [6.13, 3.63, 10.129], [4.656, 6.174, 10.194], [4.661, 0.954, 10.222], [1.499, 0.876, 10.28], [7.818, 0.871, 10.288], [10.936, 6.31, 10.354], [7.705, 6.311, 10.356], [9.321, 3.475, 10.409], [4.658, 4.402, 11.302], [9.338, 1.884, 12.024], [12.121, 6.833, 12.099], [6.558, 6.824, 12.122], [4.666, 1.622, 12.166], [7.067, 0.998, 13.207], [2.292, 1.002, 13.213], [4.669, 5.318, 13.351], [6.939, 3.705, 13.841], [2.391, 3.706, 13.857], [9.334, 7.628, 13.912], [4.674, 7.883, 14.07], [9.333, 2.444, 14.638], [7.034, 6.417, 14.674], [11.616, 6.406, 14.668], [4.676, 2.402, 14.687], [2.38, 1.051, 15.619], [4.672, 5.086, 15.723], [6.967, 1.05, 15.608], [9.329, 5.034, 15.383], [9.333, 7.754, 16.397], [7.019, 3.747, 16.368], [4.68, 7.775, 16.502], [2.336, 3.744, 16.389], [9.338, 2.411, 17.24], [11.63, 6.416, 17.266], [4.675, 2.389, 17.279], [7.041, 6.418, 17.26], [2.356, 1.057, 18.168], [4.672, 5.064, 18.183], [7.004, 1.05, 18.137], [9.344, 5.076, 18.074], [7.02, 3.741, 18.94], [9.335, 7.77, 18.948], [2.34, 3.733, 18.975], [4.689, 7.771, 18.973], [9.351, 2.407, 19.856], [11.666, 6.412, 19.864], [4.674, 2.397, 19.875], [7.019, 6.421, 19.831], [4.678, 5.078, 20.706], [2.356, 1.059, 20.688], [9.35, 5.081, 20.658], [7.013, 1.052, 20.625]]}}, {"contact_face": "(111)", "contact_strains_percent": [-5.7, -5.7], "area_angstrom2": 58.5, "formula": "Al63N63Os24Ti29", "electron_barrier_eV": 2.83, "hole_barrier_eV": 2.78, "interface_energy_J_per_m2": 3.33, "rough_electron_barrier_at_the_opposite_face_eV": 0.69, "k_mesh": [4, 4, 1], "largest_force_eV_per_angstrom": 0.115, "relaxation_settled": true, "thickest_mixed_layer_angstrom": 0.0, "contact_atoms": 53, "contact_atoms_over_3.6_angstrom_from_the_semiconductors": 37, "structure_from_the_learned_potential": {"lattice_angstrom": [[6.212, 5.38, 0.0], [-7.765, 2.69, 0.0], [3.086, -1.784, 35.912]], "species": ["Os", "Os", "Os", "Os", "Ti", "Ti", "Ti", "Ti", "Os", "Os", "Os", "Os", "Ti", "Ti", "Ti", "Ti", "Al", "Al", "Al", "Al", "Al", "Al", "N", "N", "N", "N", "N", "N", "N", "Al", "Al", "Al", "Al", "Al", "Al", "Al", "Al", "N", "N", "N", "N", "N", "N", "N", "Al", "Al", "Al", "Al", "Al", "Al", "Al", "N", "N", "N", "N", "N", "N", "N", "Al", "Al", "Al", "Al", "Al", "Al", "Al", "N", "N", "N", "N", "N", "N", "N", "Al", "Al", "Al", "Al", "Al", "Al", "Al", "N", "N", "N", "N", "N", "N", "N", "Al", "Al", "Al", "Al", "Al", "Al", "Al", "N", "N", "N", "N", "N", "N", "N", "Al", "Al", "Al", "Al", "Al", "Al", "Al", "N", "N", "N", "N", "N", "N", "N", "Al", "Al", "Al", "Al", "Al", "Al", "Al", "N", "N", "N", "N", "N", "N", "N", "Al", "Al", "Al", "Al", "Al", "Al", "Al", "N", "N", "N", "N", "N", "N", "N", "Ti", "Ti", "Ti", "Ti", "Ti", "Os", "Os", "Os", "Os", "Ti", "Ti", "Ti", "Ti", "Os", "Os", "Os", "Os", "Ti", "Ti", "Ti", "Ti", "Os", "Os", "Os", "Os", "Ti", "Ti", "Ti", "Ti", "Os", "Os", "Os", "Os", "Ti", "Ti", "Ti", "Ti"], "cartesian_positions_angstrom": [[-1.529, 5.374, -14.949], [2.324, 4.016, -14.949], [-0.778, 1.358, -14.95], [-4.653, 2.686, -14.926], [4.663, 4.482, -14.097], [0.774, 5.812, -13.94], [-2.31, 3.137, -13.939], [1.55, 1.804, -13.938], [-3.828, 4.907, -13.09], [3.068, 6.242, -13.091], [-0.778, 7.671, -13.092], [0.006, 3.585, -12.758], [2.502, 3.943, -12.21], [-0.936, 1.241, -12.209], [-1.556, 5.567, -12.208], [-4.655, 2.685, -12.155], [-3.394, 5.246, -10.426], [-1.287, 7.883, -10.427], [3.139, 5.698, -10.427], [0.176, 5.197, -10.251], [1.313, 2.631, -10.253], [-1.48, 2.927, -10.252], [-1.558, 6.092, -9.86], [-1.388, 0.981, -9.86], [2.954, 3.685, -9.86], [1.551, 6.275, -9.562], [-6.205, 3.59, -9.565], [-3.102, 3.58, -9.562], [0.002, 3.584, -9.389], [-4.656, 2.688, -9.317], [-1.561, 6.246, -7.857], [-1.522, 0.903, -7.857], [3.085, 3.609, -7.857], [-3.001, 3.64, -7.633], [1.548, 6.159, -7.632], [-6.307, 3.65, -7.635], [0.001, 3.586, -7.571], [-4.657, 2.689, -7.305], [-1.585, 8.033, -7.219], [3.156, 5.368, -7.217], [-3.119, 5.427, -7.218], [-0.047, 5.395, -7.122], [-1.542, 2.64, -7.121], [1.593, 2.722, -7.121], [-4.658, 2.69, -5.266], [-3.111, 5.408, -5.273], [-1.551, 2.662, -5.221], [-0.023, 5.392, -5.222], [-0.021, -0.02, -5.274], [1.578, 2.704, -5.221], [3.136, 5.37, -5.273], [-6.216, 3.574, -4.734], [3.116, 3.596, -4.68], [-3.113, 3.596, -4.734], [-1.566, 6.278, -4.681], [-1.548, 0.882, -4.681], [0.001, 3.585, -4.696], [1.566, 6.277, -4.735], [-6.212, 3.586, -2.781], [3.106, 3.586, -2.781], [-3.106, 3.586, -2.781], [-1.553, 6.276, -2.781], [-1.553, 0.897, -2.781], [0.0, 3.586, -2.781], [1.553, 6.276, -2.781], [-4.659, 2.69, -2.193], [-3.106, 5.38, -2.193], [-1.553, 2.69, -2.193], [0.0, 5.38, -2.193], [0.0, 0.0, -2.193], [1.553, 2.69, -2.193], [3.106, 5.38, -2.193], [-4.659, 2.69, -0.294], [-3.106, 5.38, -0.294], [-1.553, 2.69, -0.294], [0.0, 5.38, -0.294], [0.0, 0.0, -0.294], [1.553, 2.69, -0.294], [3.106, 5.38, -0.294], [-6.212, 3.586, 0.294], [3.106, 3.586, 0.294], [-3.106, 3.586, 0.294], [-1.553, 6.276, 0.294], [-1.553, 0.897, 0.294], [0.0, 3.586, 0.294], [1.553, 6.276, 0.294], [-6.212, 3.586, 2.193], [3.106, 3.586, 2.193], [-3.106, 3.586, 2.193], [-1.553, 6.276, 2.193], [-1.553, 0.897, 2.193], [0.0, 3.586, 2.193], [1.553, 6.276, 2.193], [-4.659, 2.69, 2.781], [-3.106, 5.38, 2.781], [-1.553, 2.69, 2.781], [0.0, 5.38, 2.781], [0.0, 0.0, 2.781], [1.553, 2.69, 2.781], [3.106, 5.38, 2.781], [-4.656, 2.684, 4.675], [-3.101, 5.384, 4.675], [-1.552, 2.681, 4.672], [0.001, 5.38, 4.669], [-0.007, 0.005, 4.672], [1.548, 2.691, 4.675], [3.115, 5.384, 4.672], [-6.217, 3.579, 5.268], [3.102, 3.594, 5.268], [-3.097, 3.585, 5.267], [-1.544, 6.287, 5.281], [-1.553, 0.896, 5.332], [-0.013, 3.588, 5.282], [1.558, 6.263, 5.282], [-3.081, 3.588, 7.142], [3.091, 3.609, 7.142], [-6.224, 3.564, 7.142], [-1.531, 6.304, 7.163], [1.565, 6.244, 7.164], [-0.034, 3.592, 7.164], [-1.553, 0.897, 7.252], [-4.637, 2.677, 7.695], [-3.107, 5.406, 7.695], [1.532, 2.676, 7.698], [-0.001, 5.38, 7.802], [-1.561, 2.702, 7.867], [-7.75, 2.691, 7.869], [3.1, 5.367, 7.87], [-4.586, 2.636, 9.519], [-3.095, 5.469, 9.519], [1.472, 2.653, 9.523], [-0.0, 5.38, 9.7], [-1.558, 2.732, 9.802], [-7.726, 2.678, 9.805], [3.076, 5.353, 9.806], [-3.16, 3.724, 10.245], [3.015, 3.468, 10.253], [-6.064, 3.562, 10.255], [1.516, 6.332, 10.331], [-1.584, 6.219, 10.331], [0.068, 3.59, 10.331], [-1.554, 0.899, 10.374], [-4.652, 4.479, 11.476], [0.856, 7.222, 12.176], [-2.033, 5.224, 12.185], [1.162, 3.717, 12.186], [-1.558, 0.906, 12.405], [-3.182, 2.686, 13.4], [0.787, 1.416, 13.403], [3.922, 3.997, 13.404], [-0.006, 5.387, 13.578], [-4.67, 4.495, 14.277], [-0.83, 3.131, 14.3], [2.357, 5.81, 14.304], [-1.552, 7.23, 14.306], [-2.343, 4.946, 15.31], [1.538, 3.589, 15.31], [-5.439, 2.249, 15.312], [-1.564, 0.905, 15.319], [-0.011, 5.389, 16.25], [3.871, 4.034, 16.191], [-3.126, 2.705, 16.191], [0.774, 1.36, 16.192], [2.322, 5.832, 17.189], [-1.565, 7.185, 17.189], [-0.793, 3.143, 17.189], [-4.671, 4.49, 17.192], [-2.353, 4.938, 18.116], [1.548, 3.587, 18.116], [-5.445, 2.261, 18.116], [-1.566, 0.906, 18.103], [-0.014, 5.386, 19.071], [3.869, 4.039, 19.075], [-3.121, 2.697, 19.075], [0.765, 1.353, 19.075], [-4.673, 4.491, 20.049], [-0.792, 3.125, 19.995], [-1.584, 7.194, 19.994], [2.335, 5.846, 19.994]]}, "structure_relaxed_in_r2scan": {"lattice_angstrom": [[6.212, 5.38, 0.0], [-7.765, 2.69, 0.0], [3.107, -1.784, 35.832]], "species": ["Os", "Os", "Os", "Os", "Ti", "Ti", "Ti", "Ti", "Os", "Os", "Os", "Os", "Ti", "Ti", "Ti", "Ti", "Al", "Al", "Al", "Al", "Al", "Al", "N", "N", "N", "N", "N", "N", "N", "Al", "Al", "Al", "Al", "Al", "Al", "Al", "Al", "N", "N", "N", "N", "N", "N", "N", "Al", "Al", "Al", "Al", "Al", "Al", "Al", "N", "N", "N", "N", "N", "N", "N", "Al", "Al", "Al", "Al", "Al", "Al", "Al", "N", "N", "N", "N", "N", "N", "N", "Al", "Al", "Al", "Al", "Al", "Al", "Al", "N", "N", "N", "N", "N", "N", "N", "Al", "Al", "Al", "Al", "Al", "Al", "Al", "N", "N", "N", "N", "N", "N", "N", "Al", "Al", "Al", "Al", "Al", "Al", "Al", "N", "N", "N", "N", "N", "N", "N", "Al", "Al", "Al", "Al", "Al", "Al", "Al", "N", "N", "N", "N", "N", "N", "N", "Al", "Al", "Al", "Al", "Al", "Al", "Al", "N", "N", "N", "N", "N", "N", "N", "Ti", "Ti", "Ti", "Ti", "Ti", "Os", "Os", "Os", "Os", "Ti", "Ti", "Ti", "Ti", "Os", "Os", "Os", "Os", "Ti", "Ti", "Ti", "Ti", "Os", "Os", "Os", "Os", "Ti", "Ti", "Ti", "Ti", "Os", "Os", "Os", "Os", "Ti", "Ti", "Ti", "Ti"], "cartesian_positions_angstrom": [[-1.539, 5.375, -14.922], [2.318, 4.024, -14.92], [-0.78, 1.358, -14.921], [-4.66, 2.689, -14.891], [4.66, 4.484, -14.051], [0.764, 5.807, -13.925], [-2.303, 3.144, -13.925], [1.536, 1.812, -13.923], [-3.837, 4.912, -13.07], [3.064, 6.248, -13.072], [-0.781, 7.673, -13.064], [0.002, 3.586, -12.711], [2.487, 3.951, -12.214], [-0.932, 1.25, -12.209], [-1.558, 5.561, -12.21], [-4.654, 2.687, -12.206], [-3.394, 5.266, -10.433], [-1.308, 7.878, -10.428], [3.152, 5.685, -10.433], [0.193, 5.203, -10.321], [1.303, 2.612, -10.32], [-1.5, 2.948, -10.326], [-1.568, 6.102, -9.836], [-1.391, 0.97, -9.84], [2.961, 3.686, -9.836], [1.564, 6.272, -9.558], [-6.218, 3.581, -9.556], [-3.109, 3.596, -9.558], [-0.003, 3.586, -9.417], [-4.659, 2.689, -9.383], [-1.56, 6.245, -7.884], [-1.522, 0.906, -7.886], [3.082, 3.608, -7.885], [-3.005, 3.639, -7.668], [1.549, 6.162, -7.668], [-6.307, 3.648, -7.667], [-0.001, 3.586, -7.626], [-4.658, 2.689, -7.283], [-1.585, 8.035, -7.203], [3.153, 5.369, -7.204], [-3.12, 5.424, -7.203], [-0.042, 5.393, -7.117], [-1.544, 2.646, -7.117], [1.586, 2.72, -7.116], [-4.659, 2.69, -5.294], [-3.112, 5.406, -5.288], [-1.551, 2.666, -5.238], [-0.022, 5.39, -5.238], [-0.02, -0.019, -5.288], [1.573, 2.704, -5.237], [3.132, 5.372, -5.288], [-6.214, 3.575, -4.714], [3.115, 3.597, -4.671], [-3.115, 3.594, -4.714], [-1.566, 6.278, -4.671], [-1.548, 0.884, -4.671], [-0.0, 3.586, -4.676], [1.564, 6.28, -4.714], [-6.212, 3.586, -2.781], [3.106, 3.586, -2.781], [-3.106, 3.586, -2.781], [-1.553, 6.276, -2.781], [-1.553, 0.897, -2.781], [0.0, 3.586, -2.781], [1.553, 6.276, -2.781], [-4.659, 2.69, -2.193], [-3.106, 5.38, -2.193], [-1.553, 2.69, -2.193], [0.0, 5.38, -2.193], [0.0, 0.0, -2.193], [1.553, 2.69, -2.193], [3.106, 5.38, -2.193], [-4.659, 2.69, -0.294], [-3.106, 5.38, -0.294], [-1.553, 2.69, -0.294], [0.0, 5.38, -0.294], [0.0, 0.0, -0.294], [1.553, 2.69, -0.294], [3.106, 5.38, -0.294], [-6.212, 3.586, 0.294], [3.106, 3.586, 0.294], [-3.106, 3.586, 0.294], [-1.553, 6.276, 0.294], [-1.553, 0.897, 0.294], [0.0, 3.586, 0.294], [1.553, 6.276, 0.294], [-6.212, 3.586, 2.193], [3.106, 3.586, 2.193], [-3.106, 3.586, 2.193], [-1.553, 6.276, 2.193], [-1.553, 0.897, 2.193], [0.0, 3.586, 2.193], [1.553, 6.276, 2.193], [-4.659, 2.69, 2.781], [-3.106, 5.38, 2.781], [-1.553, 2.69, 2.781], [0.0, 5.38, 2.781], [0.0, 0.0, 2.781], [1.553, 2.69, 2.781], [3.106, 5.38, 2.781], [-4.657, 2.684, 4.694], [-3.102, 5.384, 4.694], [-1.554, 2.681, 4.686], [-0.0, 5.38, 4.684], [-0.008, 0.004, 4.686], [1.546, 2.691, 4.694], [3.113, 5.384, 4.686], [-6.218, 3.578, 5.253], [3.101, 3.595, 5.252], [-3.097, 3.585, 5.253], [-1.544, 6.288, 5.263], [-1.553, 0.896, 5.307], [-0.014, 3.589, 5.263], [1.558, 6.263, 5.264], [-3.079, 3.587, 7.154], [3.09, 3.61, 7.153], [-6.225, 3.562, 7.153], [-1.529, 6.303, 7.172], [1.563, 6.243, 7.172], [-0.035, 3.594, 7.172], [-1.553, 0.897, 7.252], [-4.638, 2.677, 7.661], [-3.106, 5.406, 7.656], [1.53, 2.676, 7.66], [-0.001, 5.379, 7.771], [-1.557, 2.697, 7.829], [-7.756, 2.69, 7.831], [3.1, 5.372, 7.829], [-4.588, 2.64, 9.512], [-3.098, 5.464, 9.505], [1.473, 2.653, 9.51], [-0.002, 5.379, 9.719], [-1.55, 2.73, 9.811], [-7.734, 2.668, 9.812], [3.069, 5.362, 9.808], [-3.15, 3.716, 10.177], [3.018, 3.48, 10.177], [-6.077, 3.561, 10.19], [1.517, 6.337, 10.29], [-1.592, 6.216, 10.287], [0.072, 3.586, 10.29], [-1.556, 0.897, 10.351], [-4.656, 4.487, 11.476], [0.872, 7.25, 12.19], [-2.072, 5.204, 12.185], [1.194, 3.701, 12.192], [-1.568, 0.895, 12.407], [-3.166, 2.694, 13.399], [0.788, 1.397, 13.392], [3.896, 3.997, 13.405], [-0.012, 5.383, 13.527], [-4.671, 4.487, 14.248], [-0.827, 3.136, 14.261], [2.349, 5.802, 14.271], [-1.546, 7.217, 14.268], [-2.34, 4.943, 15.288], [1.537, 3.591, 15.285], [-5.438, 2.242, 15.286], [-1.562, 0.902, 15.27], [-0.01, 5.386, 16.206], [3.877, 4.034, 16.162], [-3.12, 2.7, 16.164], [0.774, 1.358, 16.162], [2.325, 5.832, 17.153], [-1.559, 7.185, 17.153], [-0.788, 3.145, 17.151], [-4.666, 4.49, 17.154], [-2.345, 4.938, 18.076], [1.553, 3.585, 18.075], [-5.438, 2.259, 18.075], [-1.558, 0.905, 18.067], [-0.005, 5.387, 19.022], [3.88, 4.044, 19.032], [-3.11, 2.698, 19.031], [0.771, 1.352, 19.033], [-4.661, 4.492, 19.989], [-0.78, 3.134, 19.944], [-1.564, 7.19, 19.944], [2.34, 5.84, 19.941]]}}], "notes_on_the_results": {"notes": ["the search could add or remove atoms at the chemical potentials given, as if from a reservoir, and the interface energy includes what that gained; had the two crystals been their only source, with pure elements left over, the same cells would give 3.85 J/m², or less if those elements reacted in turn"]}, "run_times": ["structure search with the learned potential PET-MAD, 2 runs (179 to 222 atoms): 876 to 1,303 s each on 16 vCPUs (AMD EPYC).", "r²SCAN relaxation in our DFT code, 2 runs (179 to 222 atoms): 204 to 688 s each on 16 vCPUs (AMD EPYC, Intel Xeon).", "r²SCAN single point in our DFT code (222 atoms): 2,367 s on 16 vCPUs (Intel Xeon).", "r²SCAN single point in our DFT code (179 atoms): 217 s on 16 vCPUs (Intel Xeon)."]}